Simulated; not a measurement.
{"step": "Ti(CH3CH(CH3)O)4(NH2)* → Ti(CH3CH(CH3)OH)(CH3CH(CH3)O)3(NH)*", "face": "TiN(100)", "about": "Part of a network of reactions for the thermal atomic layer deposition of TiN on itself. The slab was cut from the crystal at rev-vdW-DF2's lattice (a = 4.230 Å), and is 6.4 Å thick, with its lowest 50% of atoms held and N and Ti outermost. In rev-vdW-DF2 it had the lowest surface energy of 6 endings with the film's own formula, of 6 low-index faces that aren't polar, each in its smallest cell. In rev-vdW-DF2's tests of this slab with Cl, CO and an adatom, a finer k-mesh than the energies' moved an energy of adsorption by up to 0.03 eV (1.4%), a wider cell (where the site was the same) by 0.010 eV (0.5%), and more held layers by 0.12 eV (6.2%), where the percentages are of those energies' mean size. Its low work function can bring the program's warning of density in the vacuum, but 7.5 Å more vacuum moved the energies of NH₃, NH₂ and Br by under 0.001 eV (0.1% of their binding). Vibrations are taken on a rigid slab, so by the reduced mass the stretch of a bond to one of its N, other than H's, can be a quarter or more too low.", "method": "Plane-wave PAW DFT in our DFT code. rev-vdW-DF2 made the structures and vibrations, from starts that learned potentials proposed, and r²SCAN+rVV10, optB88-vdW and RPBE are single points on those structures. optB88-vdW is close kin to rev-vdW-DF2, so their agreement shows little, and RPBE has no dispersion, so it binds large fragments too weakly. A star marks what is adsorbed. Each fragment is alone in its cell on a clean face, where a film that grows is crowded and rough. Energies are electronic, with no zero-point energy unless they say so. The slab is Ti60N60, with its lowest 60 atoms held, in a cell of 1.34 nm² by 27.5 Å, with a dipole correction. Its k-mesh is 2×2 shifted for structures and 2×2 shifted for energies, which are extrapolated from a Gaussian smearing of 0.2 eV. Each energy had a search for lower electronic states. rev-vdW-DF2's also tested for a magnet, and the other methods have spin only where it found one. Wavenumbers are with the slab held still, so by the reduced mass the stretch of a bond to one of its atoms is too low, by up to about half where that atom is much the lighter. Reactants and products are each at their lowest found, and apart, from runs that aren't among those timed here. Atoms count as bonded within 1.22 times the sum of their covalent radii plus 0.1 Å, and hollows of different stacking aren't told apart.", "search": "The learned potential PET-MAD began 18 scans and 40 guesses with the bonds half made, and refined the lowest, which it also tried at 24 other places. Another learned potential climbed from 32 copies of the lowest tops. DFT tried 3 of the lowest paths, and a lower one may exist. Moves between sites and conformers are taken to be faster than the step. One calculator jumped between all these structures, which is the likely cause of any warning on its trajectory's energy.", "known_errors": ["Against 15 barriers of small molecules on Ru, Rh, Ir and NiAl, derived from measurements (three are those of functionals that match molecular beams, one of them RPBE), the mean absolute error was 0.41 eV (46% of the mean size) in rev-vdW-DF2, 0.50 (55%) in r²SCAN+rVV10, 0.35 (39%) in optB88-vdW and 0.16 (18%) in RPBE. On average rev-vdW-DF2 put the 7 from the gas 0.56 eV (77%) too low, the 5 splittings on the surface 0.29 eV (31%) too low and the 3 recombinations 0.28 eV (22%) too high. In rev-vdW-DF2, 29 differences between them of over 0.2 eV (0.87 on average) were 58% off, and 86% had the right sign. So rev-vdW-DF2 missed our pass mark (0.2 eV and 25%, with differences under 50% off and 85% right in sign). RPBE met it. Trends between faces are barely tested. No measured case had a halogen, a precursor or a large ligand, or was on Mo or a silicide.", "In all 26 whole reactions that were checked against tabulated enthalpies (of metal halides, carbonyls and RuO₄), all four methods put the way from the gaseous precursor to the film too far uphill, by a mean 1.6 to 1.9 eV a molecule (47% to 57% of the mean size). Their spread doesn't show this error, and how it's shared among the steps is unknown.", "A random 162 steps were searched again on PET-MAD alone, about three times as hard and from another seed. In rev-vdW-DF2 its top was over 0.1 eV lower (about 14% of a typical barrier) in 24, and that much higher in 11. Only 10 of the lower ones were converged saddles that lead to the products, and those were at most 0.5 eV lower.", "As a test of the program alone, VASP made r²SCAN+rVV10 single points on the same structures for 1099 steps of smaller fragments without spin. Its barriers differed from our DFT code's by a mean 0.004 eV (0.6% of their mean size), and by at most 0.03."], "outcome": "The top is a saddle that was converged on DFT's forces, with a negative curvature along its mode. DFT relaxations from its two sides gave the structures before and after it. Those could stop at 0.05 eV/Å, so either may be a shelf and no true minimum.", "top_above_the_reactants_eV": {"rev-vdW-DF2": 1.6, "r²SCAN+rVV10": 1.66, "optB88-vdW": 1.65, "RPBE": 1.44, "range": "0.22 eV, 14% of their mean size (0.06 eV without RPBE)"}, "reaction_energy_eV": {"rev-vdW-DF2": 1.35, "r²SCAN+rVV10": 1.48, "optB88-vdW": 1.38, "RPBE": 1.19, "range": "0.29 eV, 21% of their mean size (0.13 eV without RPBE)", "signs": "agree"}, "rates": {"about": "By transition-state theory, at kT/h over the highest in free energy of the top and the two sides, with no tunnelling, diffusion or count of equivalent paths. Where two fragments meet, a constant is per site, and is to be multiplied by both coverages. The adsorbate's atoms vibrate harmonically on a rigid slab, with imaginary modes and those under 50 cm⁻¹ raised to that, which understates the entropy of what is loosely bound.", "°C": [200, 300, 400], "forward": {"rev-vdW-DF2_zero_point_change_to_the_top_eV": -0.14, "rev-vdW-DF2_prefactor_over_the_top_at_300_°C_per_s": "1.3e+13", "log10_rate_constant_per_s": {"rev-vdW-DF2": [-2.5, 0.3, 2.2], "r²SCAN+rVV10": [-3.2, -0.3, 1.7], "optB88-vdW": [-3.1, -0.2, 1.8], "RPBE": [-0.8, 1.6, 3.4], "range": [2.4, 1.9, 1.7], "range_without_RPBE": [0.7, 0.6, 0.5]}}, "backward": {"rev-vdW-DF2_zero_point_change_to_the_top_eV": -0.1, "rev-vdW-DF2_prefactor_over_the_top_at_300_°C_per_s": "1.6e+12", "log10_rate_constant_per_s": {"rev-vdW-DF2": [10.7, 11.0, 11.2], "r²SCAN+rVV10": [11.4, 11.5, 11.7], "optB88-vdW": [10.4, 10.8, 11.0], "RPBE": [10.7, 10.9, 11.2], "range": [1.0, 0.7, 0.7], "range_without_RPBE": [1.0, 0.7, 0.7]}}}, "in_rev-vdW-DF2": {"apart": {"Ti(CH3CH(CH3)O)4(NH2)*": "Ti to 1 N and 4 Ti; O to 1 Ti (×3); N to 1 Ti", "Ti(CH3CH(CH3)OH)(CH3CH(CH3)O)3(NH)*": "Ti to 1 N and 4 Ti; O to 1 Ti (×3); N to 1 Ti"}, "along_the_path": {"before": {"eV_against_the_top_on_the_structures_mesh": -1.47, "parting_N46–H48_Å": 1.02, "forming_O12–H48_Å": 3.1, "bonded": "Ti to 1 N and 4 Ti; O to 1 Ti (×3); N to 1 Ti"}, "top": {"eV_against_the_top_on_the_structures_mesh": 0.0, "parting_N46–H48_Å": 1.38, "forming_O12–H48_Å": 1.17, "bonded": "Ti to 1 N and 4 Ti; O to 1 Ti (×3); N to 1 Ti"}, "after": {"eV_against_the_top_on_the_structures_mesh": -0.11, "parting_N46–H48_Å": 1.86, "forming_O12–H48_Å": 1.0, "bonded": "Ti to 1 N and 4 Ti; O to 1 Ti (×3); N to 1 Ti"}}, "at_the_top": {"bonds_to_the_slab_Å": {"Ti1–N(s)": [1.96], "Ti1–Ti(s)": [2.91, 2.94, 2.95, 2.98], "O23–Ti(s)": [2.03], "O34–Ti(s)": [2.08], "O45–Ti(s)": [2.05], "N46–Ti(s)": [2.0]}, "own_bonds_Å": {"C2–C6": 1.52, "C6–C8": 1.53, "Ti1–O12": 2.22, "C6–O12": 1.42, "C13–C17": 1.53, "C17–C19": 1.53, "Ti1–O23": 2.03, "C17–O23": 1.43, "C24–C28": 1.53, "C28–C30": 1.53, "Ti1–O34": 2.04, "C28–O34": 1.43, "C35–C39": 1.52, "C39–C41": 1.53, "Ti1–O45": 2.05, "C39–O45": 1.43, "Ti1–N46": 2.06, "Ti1–H48": 2.09, "O12–H48": 1.17}, "bader_charge_e": -1.15, "bader_charges_e": {"Ti1": 1.98, "C2": 0.03, "C6": 0.54, "C8": 0.02, "O12": -1.16, "C13": -0.01, "C17": 0.54, "C19": 0.02, "O23": -1.16, "C24": -0.01, "C28": 0.54, "C30": 0.02, "O34": -1.17, "C35": 0.02, "C39": 0.52, "C41": 0.01, "O45": -1.16, "N46": -1.33}, "work_function_eV": {"clean": 3.18, "with_it": 2.92}, "d_band_centre_of_the_bonded_atoms_when_clean_eV": 0.79, "largest_move_of_a_slab_atom_Å": 0.3, "wavenumbers_cm-1": "956i 47 51 61 65 67 77 81 87 105 108 119 130 140 148 151 164 172 176 184 198 208 226 236 240 241 249 255 258 270 274 278 288 316 336 344 370 390 398 403 410 427 433 440 445 466 494 506 530 532 544 629 718 814 816 820 834 889 891 894 896 898 898 904 913 927 935 944 964 1092 1093 1102 1107 1109 1114 1115 1120 1143 1145 1148 1150 1271 1309 1310 1314 1315 1316 1319 1322 1327 1330 1333 1333 1338 1341 1344 1349 1361 1413 1414 1416 1427 1428 1430 1432 1434 1436 1439 1441 1443 1454 1462 1472 1475 1677 2856 2870 2886 2903 2903 2911 2914 2922 2933 2940 2949 2950 2974 2975 2978 2985 2986 3002 3005 3006 3008 3009 3009 3013 3016 3018 3021 3045 3353", "structure_Å": "Ti1 0.00 0.00 2.03; C2 0.11 -0.76 6.20; H3 0.53 -1.62 5.66; H4 0.91 -0.02 6.34; H5 -0.22 -1.11 7.19; C6 -1.06 -0.15 5.44; H7 -1.86 -0.91 5.34; C8 -1.65 1.06 6.18; H9 -0.88 1.83 6.31; H10 -2.03 0.76 7.17; H11 -2.48 1.49 5.60; O12 -0.63 0.26 4.14; C13 -0.70 -4.05 2.88; H14 -0.69 -4.63 3.82; H15 0.33 -3.98 2.51; H16 -1.32 -4.63 2.16; C17 -1.29 -2.66 3.11; H18 -0.81 -2.24 4.01; C19 -2.80 -2.69 3.33; H20 -3.30 -3.18 2.47; H21 -3.19 -1.67 3.44; H22 -3.05 -3.27 4.23; O23 -0.99 -1.77 2.04; C24 4.05 -0.52 2.86; H25 4.66 -0.42 3.77; H26 3.91 0.48 2.43; H27 4.63 -1.16 2.16; C28 2.70 -1.17 3.18; H29 2.28 -0.65 4.05; C30 2.87 -2.64 3.53; H31 3.58 -2.77 4.36; H32 3.26 -3.20 2.66; H33 1.91 -3.09 3.82; O34 1.76 -1.02 2.11; C35 2.06 2.26 4.25; H36 3.00 1.74 4.02; H37 1.37 1.57 4.75; H38 2.29 3.09 4.93; C39 1.41 2.80 2.98; H40 2.15 3.44 2.45; C41 0.19 3.67 3.31; H42 -0.53 3.10 3.91; H43 -0.32 4.00 2.39; H44 0.50 4.56 3.87; O45 1.07 1.74 2.07; N46 -1.76 1.08 2.13; H47 -1.74 2.08 2.37; H48 -1.45 0.63 3.40; Ti(s) -1.92 1.09 0.13; Ti(s) -1.13 -1.88 0.02; Ti(s) 1.86 -1.14 0.04; Ti(s) 1.09 1.85 0.02; N(s) -0.02 -0.01 0.07"}}, "run_times": ["a search for a fragment's poses with the learned potential PET-MAD (168 atoms): 2,480 s on 16 vCPUs (Intel Xeon).", "a search for a step's saddles with the learned potential PET-MAD (168 atoms): 3,085 s on 16 vCPUs (AMD EPYC).", "rev-vdW-DF2 search for a saddle and its ends in our DFT code, with the learned potential PET-MAD choosing the steps, 2 runs (168 atoms): 373 to 4,458 s each on 16 vCPUs (AMD EPYC, Intel Xeon).", "rev-vdW-DF2 relaxation of a slab in our DFT code (120 atoms): 53 s on 16 vCPUs (AMD EPYC).", "rev-vdW-DF2 single point on a slab in our DFT code, with a search for lower electronic states, 3 runs (120 to 168 atoms): 42 to 694 s each on 16 vCPUs (AMD EPYC).", "r²SCAN+rVV10 single point on a slab in our DFT code, with a search for lower electronic states, 2 runs (120 to 168 atoms): 413 to 653 s each on 16 vCPUs (Intel Xeon).", "optB88-vdW single point on a slab in our DFT code, with a search for lower electronic states, 2 runs (120 to 168 atoms): 58 to 247 s each on 16 vCPUs (AMD EPYC, Intel Xeon).", "RPBE single point on a slab in our DFT code, with a search for lower electronic states, 2 runs (120 to 168 atoms): 42 to 51 s each on 16 vCPUs (AMD EPYC).", "searches for saddles and their ends with a learned potential, and not DFT (168 atoms): 36 s on one shared H100.", "rev-vdW-DF2 force constants of an adsorbate by finite differences in our DFT code, 8 runs (168 atoms): 1,096 to 3,301 s each on 16 vCPUs (AMD EPYC, Intel Xeon)."]}